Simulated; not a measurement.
{"formula": "Pt3B", "space_group": "P6_322", "property": "Bader charges", "method": {"name": "r²SCAN, with Bader's analysis of the density", "program": "our DFT code", "known_error": "In our tests on over 100 crystals, our DFT code's and VASP's mean charges of an element differed by 0.01 e in the median, and by about 0.3 e at most, in perchlorates, where our DFT code's match a calculation with all the electrons."}, "notes": ["A Bader charge is not an oxidation state: in a salt it's usually smaller, and in an alloy it also counts how the atoms share the space.", "Our own script averages the atoms' charges, and gives any maximum of the density on a bond between two like atoms of a non-metal or metalloid to those atoms.", "Electrons between the atoms, as in an electride, count as an atom's unless the density has a maximum there.", "The values leave out spin–orbit coupling."], "values": {"mean_charges_e": {"Pt": -0.16, "B": 0.49}, "mean_basin_volumes_Å3": {"Pt": 16.5, "B": 5.2}}, "structure": {"cell": {"a": 5.078, "c": 4.889}, "sites": [["Pt", "6g", 0.3177, 0, 0], ["B", "2c", "1/3", "2/3", 0.25]], "relaxed_in": "r²SCAN", "starting_structure": "a calculated one from the Alexandria database"}, "ground_state": {"method": "r²SCAN", "program": "our DFT code", "energy_above_hull_meV_per_atom": 51, "magnetic_order": "none"}, "notes_on_the_results": {"notes": ["The remaining notes are on the crystal's structure and ground state.", "The crystal lies 51 meV per atom above another structure of this formula, one built by analogy with a form of Be₃B, in space group P222_1."]}, "run_times": {"this_property": ["Our DFT code, r²SCAN single point with Bader charges (8 atoms, 10×10×10 k-mesh): 34 s on 4 vCPUs (AMD EPYC)."]}}